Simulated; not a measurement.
{"formula": "Ni8As2P", "space_group": "C2/m", "property": "plasma frequency and Fermi velocity", "method": {"name": "r²SCAN", "program": "The DFT code and BoltzTraP2 26.3.1", "known_error": "In our tests on 28 metals, its plasma frequencies missed the measured ones by 13% in the median and were mostly too high, most of all in the magnets Fe and FeSn, at 1.7 and 2.6 times the measured."}, "notes": ["BoltzTraP2 interpolated the bands from 1214 irreducible k-points. The sums over the Fermi surface are at 300 K, without spin–orbit coupling. The plasma frequency is Drude's, unscreened. All electrons are taken to have one mean free path λ, which isn't calculated. Correlations that make electrons heavier are left out."], "values": {"plasma_frequency_eV": 3.25, "rms_fermi_velocity_1e5_m_per_s": 3.35, "resistivity_times_mean_free_path_1e-16_ohm_m2": 16.4, "lowest_plasma_frequency_eV": 2.69, "highest_plasma_frequency_eV": 3.52, "resistivity_times_mean_free_path_along_best_axis_1e-16_ohm_m2": 13.9, "resistivity_times_mean_free_path_along_worst_axis_1e-16_ohm_m2": 22.9}, "structure": {"cell": {"a": 12.767, "b": 3.754, "c": 5.722, "beta": 114.22}, "sites": [["Ni", "4i", 0.0856, 0, 0.4309], ["Ni", "4i", 0.166, 0, 0.939], ["Ni", "4i", 0.3085, 0, 0.7141], ["Ni", "4i", 0.4716, 0, 0.181], ["As", "4i", 0.3255, 0, 0.3264], ["P", "2a", 0, 0, 0]], "relaxed_in": "r²SCAN", "starting_structure": "a calculated one from the Alexandria database"}, "ground_state": {"method": "r²SCAN", "program": "dft", "energy_above_hull_meV_per_atom": 34, "magnetic_order": "none"}, "notes_on_the_results": {"notes": ["The plasma frequency is 3.52 eV along b, 3.46 along c and 2.69 normal to the bc plane, with a root mean square of 3.25. On their own k-mesh, these sums have 0.41 states per eV and atom at the Fermi level.", "The resistivity times λ is 13.9 × 10⁻¹⁶ Ω m² at 3° from c, 14.8 along b and 22.9 at 3° from the normal to the bc plane, with a harmonic mean of 16.4."]}, "run_times": {"this_property": ["r²SCAN single point with band energies, 6 runs (11 atoms, 384 k-points): from 13 s (bands at 164 k-points) to 26 s (bands at 607 k-points) on 16 vCPUs (AMD EPYC), summing to 2.1 min.", "BoltzTraP2, band interpolation and Boltzmann transport, 3 runs (11 atoms, 7 bands): from 4 s (164 irreducible k-points) to 9 s (1,214 irreducible k-points) on 4 vCPUs (AMD EPYC), summing to 18 s.", "Together these used 34 vCPU-minutes."]}}